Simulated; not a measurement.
{"formula": "FeGe", "space_group": "P2_13", "property": "relaxed structure and ground state", "method": {"name": "BEEF-vdW", "program": "VASP 6.6.1", "in_general": "The crystal is relaxed with density functional theory in VASP, a plane-wave PAW code, using BEEF-vdW, a nonlocal van der Waals functional that was trained on molecules, solids and surfaces, with spin. DFT starts from a learned potential's guess (PET-MAD or PET-OMat) where that lies near the starting structure, and from the starting structure too where the guess goes far. A few collinear magnetic orders are tried wherever a moment survives, and the relaxation keeps the starting symmetry unless such an order lowers it. All this is at 0 K, for perfectly ordered crystals, without zero-point energy, spin–orbit coupling or a Hubbard U. VASP gives the energies, forces and stresses, and our own optimiser moves the atoms and the cell, with the stress corrected for the finite cutoff."}, "values": {"volume_Å3_per_atom": 12.86, "density_g_per_cm3": 8.29, "formation_energy_eV_per_atom": -0.008, "band_gap_eV": 0.0, "magnetic_order": "ferromagnetic", "net_spin_moment_μB_per_formula_unit": 1.15, "largest_atomic_spin_moment_μB": 1.3}, "structure": {"cell": {"a": 4.686}, "sites": [["Fe", "4a", 0.1147, 0.1147, 0.1147], ["Ge", "4a", 0.4078, 0.4078, 0.4078]], "relaxed_in": "BEEF-vdW", "starting_structure": "a measured one from the Crystallography Open Database", "before_relaxation": {"space_group": "P2_13", "cell": {"a": 4.689}, "sites": [["Fe", "4a", 0.115, 0.115, 0.115], ["Ge", "4a", 0.408, 0.408, 0.408]]}}, "measured": ["Measured at an unlisted temperature: a = 4.689 Å (Lebech et al., Journal of Physics: Condensed Matter 1, 6105, 1989; COD 1524803). The relaxed volume is 0.2% smaller. In the measured cell, the relaxed fractional coordinates put every atom within 0.01 Å of its measured place."], "notes_on_the_results": {"notes": ["Relaxed FeGe: space group P2_13, 8 atoms in the primitive cell, 12.86 Å³ per atom, 8.29 g/cm³", "Neighbours: Fe has 7 Ge (1 at 2.38, 3 at 2.44 and 3 at 2.64 Å) and 6 Fe at 2.87 Å. Ge has 7 Fe (1 at 2.38, 3 at 2.44 and 3 at 2.64 Å). The shortest Ge–Ge distance is 2.90 Å.", "Formation energy: −0.008 eV per atom, from ferromagnetic bcc Fe (space group Im-3m) and Ge (space group Fd-3m).", "Magnetism: ferromagnetic, with a net moment of 1.15 μB per formula unit (μ₀M = 0.522 T). The moments within atomic spheres, whose radii are about 0.4 of each atom's shortest bond and so grow with it, are Fe 1.30, Ge −0.06 μB.", "This is the lowest state found from 14 collinear starts. On the structure relaxed from parallel spins, rougher runs with fewer k-points give the states these energies in meV per Fe, by the share of Fe–Fe pairs that are opposed: parallel, 0; 1/3 at 2.87 Å, 1/3 at 4.28 Å and 2/3 at 4.49 Å, +17.1; 1/3 at 2.87 Å, 2/3 at 4.28 Å and 1/3 at 4.49 Å, +17.4; 1/3 at 2.87 Å, 2/3 at 4.28 Å and 2/3 at 4.49 Å, +25. With each relaxed and with the full k-points, the best other state lies 5.2 meV per Fe higher. The list leaves out further states, from +52 up.", "Band gap (BEEF-vdW): none, so it is a metal. The density of states at the Fermi level, averaged over about 0.1 eV, is 0.92 per eV per atom. Its spin polarisation is 62%, in favour of the minority spin."]}, "run_times": {"this_calculation": ["VASP, BEEF-vdW single point, 10 runs (8 atoms): from 38 s (250 k-points, light settings) to 3.5 min (432 k-points, spin-polarised) on 16 vCPUs, summing to 16 min.", "VASP, BEEF-vdW single point, 12 runs (16 atoms, spin-polarised): from 3.4 min (5×5×5 k-mesh, light settings) to 77 min (128 k-points, light settings) on 32 vCPUs, summing to 2.6 h.", "The learned potential PET-OMat, finite-difference Hessian to precondition DFT's relaxation, 5 runs: from 7 s (8 atoms) to 10 s (16 atoms) on 4 vCPUs (Intel Xeon), summing to 43 s.", "VASP, BEEF-vdW relaxation, 2 runs (8 atoms, 250 k-points, spin-polarised): 2.7 min (4 steps) and 6.2 min (7 steps) on 16 vCPUs (Intel Xeon).", "VASP, BEEF-vdW relaxation, 3 runs (16 atoms, spin-polarised): from 18 min (100 k-points, 4 steps) to 69 min (90 k-points, 10 steps) on 32 vCPUs (AMD EPYC), summing to 1.9 h.", "VASP, BEEF-vdW single point with band energies (8 atoms, 432 k-points, bands at 69 k-points, spin-polarised): 3.6 min on 16 vCPUs (Intel Xeon).", "Together these used 152 vCPU-hours."]}}